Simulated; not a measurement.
{"step": "SiH2I2* → SiH2I* + I*", "covered_by": "N(CH3)2*, 6 in the cell, or 3.9 a nm²", "face": "TaSi₂(10-12)", "about": "Part of a network of reactions for the thermal atomic layer deposition of TaSi2 on itself. The slab was cut from the crystal at rev-vdW-DF2's lattice (a = 4.800, c = 6.586 Å), and is 7.6 Å thick, with its lowest 52% of atoms held and Si outermost. In rev-vdW-DF2 it had the lowest surface energy of 24 endings of 6 low-index faces that aren't polar, each in its smallest cell, at chemical potentials midway between those of the film's equilibria with its two neighbouring solids. In rev-vdW-DF2's tests of this slab with Cl, CO and an adatom, a finer k-mesh than the energies' moved an energy of adsorption by up to 0.009 eV (0.6%), a wider cell (where the site was the same) by 0.01 eV (0.7%), and more held layers by 0.06 eV (3.8%), where the percentages are of those energies' mean size.", "method": "Plane-wave PAW DFT in our DFT code. rev-vdW-DF2 made the structures and vibrations, from starts that learned potentials proposed, and r²SCAN+rVV10, optB88-vdW and RPBE are single points on those structures. optB88-vdW is close kin to rev-vdW-DF2, so their agreement shows little. RPBE has no dispersion, so it binds large fragments too weakly, to the slab and to each other. A star marks what is adsorbed. Energies are electronic, with no zero-point energy unless they say so. PET-MAD ran with D3 dispersion. The slab is Ta27Si60, with its lowest 45 atoms held, in a cell of 1.53 nm² by 25 Å, with a dipole correction. Its k-mesh is 2×2 shifted for structures and 3×3 shifted for energies, which are extrapolated from a Gaussian smearing of 0.2 eV. Each energy had a search for lower electronic states. rev-vdW-DF2's also tested for a magnet, and the other methods have spin only where it found one. In a bond or a structure the slab's atoms are marked (s) and the layer's (l), and z is from the slab's highest atom under the layer alone. Atoms count as bonded within 1.22 times the sum of their covalent radii plus 0.1 Å, and hollows of different stacking aren't told apart. Wavenumbers are with the slab held still, so by the reduced mass the stretch of a bond to one of its atoms is too low, by up to about half where that atom is much the lighter. The layer is held still too, so the stretch of a heavy atom's bond to one of its light atoms can be several times too low. The layer's copies are spectators, and whatever the equation names is added to them. Every structure has that same count, which stay whole on the slab but are arranged anew, and its energy is taken against the layer alone, as its own search arranged it, which needn't be the lowest way. What is added can squeeze the spectators into the rest of a small cell, which can cost more than on a wide face at this coverage. Only a metal atom that is added, bare or in a complex, may bond to spectators, and not if one of its ligands is their like. Any other bond to one counts as another species, and so as another step. Whether such a layer would form, or last at a process's temperature, isn't tested here. Each reactant and product is at its lowest found, in a cell of its own with the whole layer. But SiH2I2* was sought by landing the free molecule, so a lower form may lie behind a barrier. A path may pass through such a form, and the values still count from the given one.", "the_layer_alone_in_rev-vdW-DF2": {"copies_by_their_bonds": {"N to 1 Si and 1 Ta": 3, "N to 1 Si": 3}}, "search": "The learned potential PET-MAD began 18 scans and 40 guesses with the bonds half made, tried tops in 64 further arrangements of the spectators, and refined the lowest. DFT tried 3 of its lowest paths, and a lower one may exist. Moves between sites, of the spectators too, are taken to be faster than the step.", "known_errors": ["Against 15 barriers of small molecules on Ru, Rh, Ir and NiAl, derived from measurements (three are those of functionals that match molecular beams, one of them RPBE), the mean absolute error was 0.41 eV (46% of the mean size) in rev-vdW-DF2, 0.50 (55%) in r²SCAN+rVV10, 0.35 (39%) in optB88-vdW and 0.16 (18%) in RPBE. On average rev-vdW-DF2 put the 7 from the gas 0.56 eV (77%) too low, the 5 splittings on the surface 0.29 eV (31%) too low and the 3 recombinations 0.28 eV (22%) too high. In rev-vdW-DF2, 29 differences between them of over 0.2 eV (0.87 on average) were 58% off, and 86% had the right sign. So rev-vdW-DF2 missed our pass mark (0.2 eV and 25%, with differences under 50% off and 85% right in sign). RPBE met it. Trends between faces are barely tested. No measured case had a halogen, a precursor or a large ligand, or was on Mo or a silicide.", "That check is of clean faces. Among spectators only two values were checked, water's binding among O on Ru and CO's barrier to burning among O on Rh (with 0.44 of a layer, against the measured 0.5), and the mean absolute error was 0.18 eV (20% of the mean size) in rev-vdW-DF2, 0.33 (37%) in r²SCAN+rVV10, 0.18 (21%) in optB88-vdW and 0.27 (30%) in RPBE. These are too few for a pass.", "A lower arrangement may exist. A fragment that is no step's reactant has seldom had such a start.", "Of 161 random states and tops on covered faces, a search twice as long from another seed found one lower by over 0.1 eV for 29 (18%), by 1.12 eV at most, and only a higher one for 25. It found one for 1 of the 2 that had none.", "In 14 random cases with no spin in the narrower cells, VASP's r²SCAN+rVV10 gave the saddles' heights over their two ends within 0.008 eV of this program's on average (1.0% of their mean size), and 0.04 eV at worst."], "outcome": "On the lowest proposed path DFT couldn't converge this step's saddle, so the barrier is only an estimate, which may be too high or too low. The top is no stationary point: DFT relaxed it with its reacting coordinates held where PET-MAD's path was highest, and with springs on any other bond within the adsorbate that was about to part. ", "top_above_the_reactants_eV": {"clean": {"rev-vdW-DF2": 0.14, "r²SCAN+rVV10": 0.1, "optB88-vdW": 0.31, "RPBE": -0.01}}, "top_above_the_free_molecule_eV": {"clean": {"rev-vdW-DF2": -1.02, "r²SCAN+rVV10": -1.05, "optB88-vdW": -0.83, "RPBE": 0.05}}, "top_above_the_products_eV": {"clean": {"rev-vdW-DF2": 1.07, "r²SCAN+rVV10": 1.13, "optB88-vdW": 1.21, "RPBE": 0.8}}, "reaction_energy_eV": {"covered": {"rev-vdW-DF2": -0.77, "r²SCAN+rVV10": -0.86, "optB88-vdW": -0.55, "RPBE": 0.32, "range": "1.18 eV, 189% of their mean size (0.31 eV without RPBE)", "signs": "differ, but only by RPBE's"}, "clean": {"rev-vdW-DF2": -0.92, "r²SCAN+rVV10": -1.03, "optB88-vdW": -0.91, "RPBE": -0.8}}, "in_rev-vdW-DF2": {"apart": {"SiH2I2*": "it lies clear of the slab", "I*": "I to 1 Si and 1 Ta", "SiH2I*": "Si to 3 Si and 2 Ta; H to 1 Si; H to 1 Ta"}, "at_the_top": {"bonds_to_the_slab_Å": {"I1–Si(s)": [2.7], "I1–Ta(s)": [2.99], "Si2–Ta(s)": [2.67], "Si2–Si(s)": [2.9]}, "own_bonds_Å": {"Si2–H3": 1.49, "Si2–H4": 1.52, "Si2–I5": 2.64}, "bader_charge_e": -0.83, "bader_charges_e": {"I1": -0.38, "Si2": 1.35, "H3": -0.64, "H4": -0.66, "I5": -0.51}, "work_function_eV": {"the_layer_alone": 3.4, "with_it": 4.03}, "wavenumbers_cm-1": "24 44 53 64 82 96 103 202 264 323 693 751 879 2011 2115", "to_the_nearest_spectators_Å": ["H4–H(l) 2.30", "I1–H(l) 2.76", "I1–H(l) 2.94"], "structure_Å": "I1 0.00 0.00 1.42; Si2 1.94 -2.87 1.63; H3 1.68 -1.77 2.60; H4 0.93 -3.90 2.08; I5 3.78 -3.86 3.25; Ta(s) 0.83 0.55 -1.40; Si(s) -1.60 -0.54 -0.70; Ta(s) 2.26 -2.40 -0.98; Si(s) -0.07 -3.55 -0.34; H(l) -0.92 -5.27 2.18; H(l) -0.67 2.67 1.20; H(l) -2.16 1.40 2.83"}}, "notes": ["SiH2I2* is bound differently on the clean face (I to 1 Si and 1 Ta; Si to 1 Si; I to 1 Ta), so the two faces' values are of unlike states.", "In RPBE the reactant lies above the free molecule at this structure, so barriers and rates from that state mean little there."], "doubts": ["The barrier to getting through the layer from the gas has no estimate here, and may be what limits this step.", "Some of these results are doubtful; see the notes after them."], "notes_on_the_results": {"doubts": ["In rev-vdW-DF2 1 of 5 starts of SiH2I2* didn't stay as they were. The lowest of those became SiHI* + H* + I*, 0.29 eV below the given state, which may be short-lived.", "On PET-MAD 21 of 56 starts of SiH2I2* broke up, so it may split where it reaches the slab, as most of those starts put it in a ready hole in the layer. Its state is only the lowest that stayed whole.", "In rev-vdW-DF2 3 of 5 starts of SiH2I2* on the clean face didn't stay as they were. The lowest of those became SiHI* + H* + I*, 0.74 eV below the given state, which may be short-lived.", "On PET-MAD 26 of 112 starts of SiH2I2* on the clean face broke up, so it may split as it lands. Its state is only the lowest that stayed whole.", "I* on the clean face moves an atom of the slab by 1.39 Å, so it doesn't simply lie on the face as that was cut.", "SiH2I*, with the layer, moves an atom of the slab by about 1.15 Å, so it doesn't simply lie on the face as that was cut.", "In rev-vdW-DF2 1 of 2 starts of SiH2I* didn't stay as they were. The lowest of those became SiHI* + H*, 0.17 eV below the given state, which may be short-lived."]}, "run_times": ["a search for a fragment's layers with the learned potential PET-MAD (195 atoms): 5,855 s on 16 vCPUs (Intel Xeon).", "anneals by molecular dynamics, and relaxations with a learned potential, and not DFT (141 atoms): 106 s on one shared H100.", "relaxations with a learned potential, and not DFT (141 atoms): 1 s on one shared H100.", "rev-vdW-DF2 relaxation of a slab in our DFT code, 5 runs (141 atoms): 194 to 1,053 s each on 16 vCPUs (AMD EPYC, Intel Xeon).", "rev-vdW-DF2 single point on a slab in our DFT code, with a search for lower electronic states, 3 runs (141 to 146 atoms): 39 to 1,117 s each on 16 vCPUs (AMD EPYC, Intel Xeon).", "a search for a fragment's poses with the learned potential PET-MAD (92 atoms): 1,098 s on 16 vCPUs (AMD EPYC).", "a search for a step's saddles with the learned potential PET-MAD, 2 runs (92 to 146 atoms): 1,123 to 3,372 s each on 16 vCPUs (AMD EPYC).", "a search for a fragment's poses among spectators with the learned potential PET-MAD (146 atoms): 1,873 s on 16 vCPUs (AMD EPYC).", "rev-vdW-DF2 search for a saddle and its ends in our DFT code, with the learned potential PET-MAD choosing the steps (146 atoms): 4,994 s on 16 vCPUs (Intel Xeon).", "r²SCAN+rVV10 single point on a slab in our DFT code, with a search for lower electronic states, 2 runs (141 to 146 atoms): 370 to 699 s each on 16 vCPUs (AMD EPYC, Intel Xeon).", "optB88-vdW single point on a slab in our DFT code, with a search for lower electronic states, 2 runs (141 to 146 atoms): 107 to 187 s each on 16 vCPUs (AMD EPYC, Intel Xeon).", "RPBE single point on a slab in our DFT code, with a search for lower electronic states, 2 runs (141 to 146 atoms): 116 to 152 s each on 16 vCPUs (AMD EPYC, Intel Xeon).", "rev-vdW-DF2 force constants of an adsorbate by finite differences in our DFT code (146 atoms): 953 s on 16 vCPUs (Intel Xeon)."]}